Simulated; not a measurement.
{"formula": "Ca5Ir3O12", "space_group": "P-62m", "property": "phonon spectrum", "method": {"name": "harmonic phonons by finite displacements in r²SCAN", "program": "The DFT code for the forces and phonopy 4.13 for the interpolation, with our own scripts for the force constants and sums", "known_error": "In our tests on crystals that r²SCAN makes magnetic metals, the highest optical frequency at Γ, without any longitudinal shift, was typically 4% from the measured one and at worst 19% (12 crystals), but it gave a stable ferromagnet (hcp Co) a large imaginary mode in two programs."}, "notes": ["The force constants are from frozen waves at 8 distinct wavevectors, on a superlattice that is at least 12 Å across.", "The k-mesh stands for a supercell 38 Å across, and not the 48 or more that we aim at in a metal, to keep within our limits on one calculation's memory and time.", "Its magnetic state has less symmetry than its space group, as has any distortion that comes with it, which can split modes, and where it makes two kinds of one named point, the softer is listed.", "The electrons are smeared by 0.15 eV, which weakens any anomaly that comes from the Fermi surface.", "The sums over the modes are given whether or not the crystal survives to each temperature, and leave out anharmonicity, thermal expansion, the electrons' part and the spins' part.", "The forces are those of its calculated ferrimagnetic order at 0 K.", "The k-points can move a metal's low modes far: in our tests a denser mesh raised one by half in one metal, and made a large imaginary one real in another.", "The spectrum is that of this magnetic state, and weak moments that the real metal lacks could hide an instability.", "An instability that the Fermi surface causes between the calculated wavevectors could be missed, as could a weak one to a uniform strain.", "The Debye temperature is that of a Debye spectrum with the same mean frequency, and can lie far from the usual one, which rests on the sound waves.", "The dispersion's lines are in the reciprocal axes of the conventional cell, and run from Γ up to the wave that doubles the primitive cell. A point with * is interpolated, which is least sure for the lowest branches, and can make a real mode imaginary. The moments make some equivalent directions unlike. Each line is only one of those, and its indices don't say which.", "The values leave out spin–orbit coupling.", "The remaining notes are on the crystal's structure and ground state.", "Without a U, r²SCAN can turn an insulating oxide or halide with moments into a metal.", "The magnetic orders were compared without spin–orbit coupling, which is strong on Ir, and can change which is lowest.", "r²SCAN can give a metal moments that are too large, or that the real one lacks, and can choose the wrong order."], "caution": "Some of these results are doubtful; see the notes after them.", "values": {"has_imaginary_modes": false, "highest_frequency_cm-1": 672, "optical_frequencies_at_gamma_cm-1": [78, 78, 96, 100, 100, 106, 134, 135, 150, 153, 153, 162, 178, 180, 181, 229, 229, 232, 245, 255, 262, 262, 275, 275, 344, 344, 354, 354, 355, 355, 368, 368, 380, 380, 394, 423, 448, 457, 457, 477, 477, 484, 522, 523, 524, 524, 526, 556, 556, 566, 575, 575, 582, 630, 646, 647, 671], "frequencies_at_zone_boundary_cm-1": {"M": [54, 57, 61, 62, 75, 75, 96, 96, 120, 131, 146, 146, 154, 157, 163, 172, 173, 175, 199, 222, 243, 249, 253, 256, 276, 280, 285, 344, 347, 348, 352, 356, 357, 362, 367, 381, 384, 410, 414, 424, 455, 465, 477, 478, 483, 524, 525, 525, 527, 540, 541, 561, 564, 573, 582, 589, 599, 645, 665, 671], "L": [146, 150, 151, 152, 157, 157, 159, 160, 161, 161, 186, 193, 206, 223, 224, 233, 257, 265, 273, 274, 274, 276, 281, 286, 290, 302, 302, 331, 341, 354, 365, 366, 376, 377, 378, 388, 421, 428, 435, 445, 451, 451, 459, 465, 471, 481, 486, 498, 536, 537, 537, 553, 558, 559, 576, 588, 590, 613, 617, 620], "A": [148, 152, 152, 155, 155, 159, 159, 162, 164, 164, 187, 187, 210, 218, 222, 222, 241, 264, 276, 279, 279, 279, 280, 293, 295, 295, 302, 341, 341, 352, 363, 364, 368, 368, 387, 399, 412, 413, 451, 451, 456, 457, 459, 459, 460, 486, 486, 493, 535, 535, 540, 551, 551, 573, 581, 582, 587, 612, 612, 627]}, "dispersion_cm-1": {"(ζ, 0, 0)": {"ζ = 0": [0, 0, 0, 78, 78, 96, 100, 100, 106, 134, 135, 150, 153, 153, 162, 178, 180, 181, 229, 229, 232, 245, 255, 262, 262, 275, 275, 344, 344, 354, 354, 355, 355, 368, 368, 380, 380, 394, 423, 448, 457, 457, 477, 477, 484, 522, 523, 524, 524, 526, 556, 556, 566, 575, 575, 582, 630, 646, 647, 671], "ζ = 1/4*": [31, 31, 56, 73, 76, 84, 85, 105, 114, 135, 143, 147, 148, 155, 167, 172, 177, 177, 213, 223, 244, 245, 254, 258, 269, 278, 281, 344, 345, 351, 353, 355, 356, 365, 367, 382, 383, 397, 424, 433, 456, 462, 477, 477, 484, 524, 525, 525, 526, 528, 554, 559, 562, 574, 579, 582, 615, 646, 658, 671], "ζ = 1/2": [54, 57, 61, 62, 75, 75, 96, 96, 120, 131, 146, 146, 154, 157, 163, 172, 173, 175, 199, 222, 243, 249, 253, 256, 276, 280, 285, 344, 347, 348, 352, 356, 357, 362, 367, 381, 384, 410, 414, 424, 455, 465, 477, 478, 483, 524, 525, 525, 527, 540, 541, 561, 564, 573, 582, 589, 599, 645, 665, 671]}, "(ζ, ζ, 0)": {"ζ = 0": [0, 0, 0, 78, 78, 96, 100, 100, 106, 134, 135, 150, 153, 153, 162, 178, 180, 181, 229, 229, 232, 245, 255, 262, 262, 275, 275, 344, 344, 354, 354, 355, 355, 368, 368, 380, 380, 394, 423, 448, 457, 457, 477, 477, 484, 522, 523, 524, 524, 526, 556, 556, 566, 575, 575, 582, 630, 646, 647, 671], "ζ = 1/3*": [61, 62, 63, 63, 64, 68, 106, 107, 107, 129, 145, 145, 157, 158, 158, 173, 173, 176, 205, 206, 243, 253, 254, 255, 279, 282, 282, 345, 347, 347, 352, 356, 357, 364, 369, 370, 401, 406, 407, 425, 460, 460, 478, 478, 483, 524, 525, 525, 534, 537, 537, 563, 563, 576, 581, 592, 592, 644, 669, 669], "ζ = 1/2": [54, 57, 61, 62, 75, 75, 96, 96, 120, 131, 146, 146, 154, 157, 163, 172, 173, 175, 199, 222, 243, 249, 253, 256, 276, 280, 285, 344, 347, 348, 352, 356, 357, 362, 367, 381, 384, 410, 414, 424, 455, 465, 477, 478, 483, 524, 525, 525, 527, 540, 541, 561, 564, 573, 582, 589, 599, 645, 665, 671]}, "(0, 0, ζ)": {"ζ = 0": [0, 0, 0, 78, 78, 96, 100, 100, 106, 134, 135, 150, 153, 153, 162, 178, 180, 181, 229, 229, 232, 245, 255, 262, 262, 275, 275, 344, 344, 354, 354, 355, 355, 368, 368, 380, 380, 394, 423, 448, 457, 457, 477, 477, 484, 522, 523, 524, 524, 526, 556, 556, 566, 575, 575, 582, 630, 646, 647, 671], "ζ = 1/4*": [85, 85, 115, 116, 117, 117, 144, 144, 169, 169, 172, 176, 176, 212, 212, 216, 219, 234, 234, 236, 241, 246, 262, 262, 269, 283, 283, 331, 334, 334, 365, 366, 374, 374, 379, 380, 392, 405, 405, 442, 451, 451, 470, 473, 473, 482, 482, 501, 532, 532, 540, 540, 544, 588, 589, 590, 603, 622, 622, 649], "ζ = 1/2": [148, 152, 152, 155, 155, 159, 159, 162, 164, 164, 187, 187, 210, 218, 222, 222, 241, 264, 276, 279, 279, 279, 280, 293, 295, 295, 302, 341, 341, 352, 363, 364, 368, 368, 387, 399, 412, 413, 451, 451, 456, 457, 459, 459, 460, 486, 486, 493, 535, 535, 540, 551, 551, 573, 581, 582, 587, 612, 612, 627]}}, "density_of_states": {"bin_width_cm-1": 40, "percent_of_modes": [0, 2, 5, 9, 8, 7, 10, 4, 6, 10, 4, 9, 5, 8, 7, 3, 2]}, "mean_frequency_cm-1": 347, "mean_frequency_by_element_cm-1": {"Ca": 222, "Ir": 187, "O": 440}, "debye_temperature_of_the_mean_frequency_K": 667, "widest_gap_cm-1": 16, "branch_groups": [{"branches": 27, "range_cm-1": [0, 303], "kinetic_energy_percent": {"Ca": 52, "Ir": 29, "O": 19}}, {"branches": 33, "range_cm-1": [319, 672], "kinetic_energy_percent": {"O": 94}}], "zero_point_energy_meV_per_atom": 64.6, "vibrational_free_energy_meV_per_atom": {"50 K": 64, "100 K": 63, "200 K": 55, "298 K": 40, "600 K": -45, "1000 K": -212}, "vibrational_entropy_J_per_K_mol_atoms": {"50 K": 0.9, "100 K": 4.0, "200 K": 11.7, "298 K": 18.7, "600 K": 33.9, "1000 K": 46.1}, "isochoric_heat_capacity_J_per_K_mol_atoms": {"50 K": 2.3, "100 K": 7.3, "200 K": 15.3, "298 K": 19.4, "600 K": 23.3, "1000 K": 24.3}, "isochoric_specific_heat_at_298_K_J_per_g_K": 0.4, "mean_on_site_force_constant_N_per_m": {"Ca": 129, "Ir": 589, "O": 198}, "rms_displacement_along_one_axis_at_298_K_Å": {"Ca": 0.076, "Ir": 0.055, "O": 0.075}, "rms_displacement_along_one_axis_at_0_K_Å": {"Ca": 0.046, "Ir": 0.026, "O": 0.053}, "rms_displacement_by_axis_at_298_K_Å": {"Ca": {"c": 0.069, "perpendicular to c": 0.08}, "Ir": {"c": 0.049, "perpendicular to c": 0.057}, "O": {"c": 0.071, "perpendicular to c": 0.077}}}, "measured": ["Measured: highest zone-centre phonon 657.3 cm⁻¹ (single crystal, 295 K, polarised Raman scattering)."], "structure": {"cell": {"a": 9.393, "c": 3.205}, "sites": [["Ca", "2c", "1/3", "2/3", 0], ["Ca", "3f", 0.285, 0, 0], ["Ir", "3g", 0.6683, 0, 0.5], ["O", "3f", 0.5381, 0, 0], ["O", "3f", 0.8018, 0, 0], ["O", "6k", 0.2058, 0.4452, 0.5]], "relaxed_in": "r²SCAN", "starting_structure": "a calculated one from the Open Quantum Materials Database"}, "ground_state": {"method": "r²SCAN", "program": "dft", "energy_above_hull_meV_per_atom": 0, "magnetic_order": "ferrimagnetic", "kind_of_order_is_decided_in_this_method": false}, "notes_on_the_results": {"notes": ["The zone's boundary is listed only where a wave doubles the cell. The softest mode there has 70% of its kinetic energy on Ir, 17% on O and 13% on Ca, and moves the atoms mostly along c.", "It's calculated as a metal, without LO–TO splitting, so if the real crystal has a gap, the top of each band of modes may be too low.", "The remaining notes are on the crystal's structure and ground state.", "The magnetic order is undecided, since the lowest states are too close to rank with confidence.", "Spin–orbit coupling takes the ground state's density of states at the Fermi level from 0.15 to 0.20 per eV per atom."]}, "run_times": {"this_property": ["r²SCAN single point, 226 runs (spin-polarised): from 26 s (20 atoms, 192 k-points) to 5.7 min (80 atoms, 48 k-points) on 16 vCPUs (AMD EPYC), summing to 8.5 h.", "phonopy, phonon spectrum and thermal properties from given force constants (20 atoms): 3 s on 4 vCPUs (AMD EPYC).", "phonopy, phonon density of states from given force constants (20 atoms): 2 s on 4 vCPUs (AMD EPYC).", "phonopy, phonon dispersion from given force constants (20 atoms): 2 s on 4 vCPUs (AMD EPYC).", "Together these used 136 vCPU-hours."]}}